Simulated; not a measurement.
{"formula": "Ta3Ru4Ga", "space_group": "P4/mmm", "property": "Bader charges", "method": {"name": "r²SCAN, with Bader's analysis of the density", "program": "our DFT code", "known_error": "In our tests on over 100 crystals, our DFT code's and VASP's mean charges of an element differed by 0.01 e in the median, and by about 0.3 e at most, in perchlorates, where our DFT code's match a calculation with all the electrons."}, "notes": ["Sites are numbered by element in the order of the structure's list, and are given only where an element's atoms differ by 0.05 e or more.", "A Bader charge is not an oxidation state: in a salt it's usually smaller, and in an alloy it also counts how the atoms share the space.", "Our own script averages the atoms' charges, and gives any maximum of the density on a bond between two like atoms of a non-metal or metalloid to those atoms.", "Electrons between the atoms, as in an electride, count as an atom's unless the density has a maximum there.", "The values leave out spin–orbit coupling."], "structure": {"cell": {"a": 4.329, "c": 6.453}, "sites": [["Ta", "1a", 0, 0, 0], ["Ta", "1b", 0, 0, 0.5], ["Ta", "1c", 0.5, 0.5, 0], ["Ru", "4i", 0, 0.5, 0.259], ["Ga", "1d", 0.5, 0.5, 0.5]], "relaxed_in": "r²SCAN", "starting_structure": "a calculated one from the Alexandria database"}, "values": {"mean_charges_e": {"Ta": 1.26, "Ru": -1.03, "Ga": 0.36}, "charges_of_unlike_sites_e": {"Ta1": 1.22, "Ta2": 1.34, "Ta3": 1.22}, "mean_basin_volumes_Å3": {"Ta": 13.1, "Ru": 17.4, "Ga": 11.8}}, "ground_state": {"method": "r²SCAN", "program": "our DFT code", "energy_above_hull_meV_per_atom": 63, "magnetic_order": "none"}, "run_times": {"this_property": ["Our DFT code, r²SCAN single point with Bader charges (8 atoms, 720 k-points): 32 s on 4 vCPUs (AMD EPYC)."]}}